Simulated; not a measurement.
{"formula": "Pd2RhTe6", "space_group": "P-31m", "property": "optical response and colour of a metal", "method": {"name": "r²SCAN+rVV10", "program": "dft", "known_error": "In our tests on 21 metals, its reflectance near 633 nm missed the measured one by 4 percentage points in the median, but by 19 to 28 in copper, TiN and AuAl₂, and in an earlier test by 38 in VN."}, "notes": ["The spectrum is that of independent particles, without local fields or spin–orbit coupling. The free electrons' damping isn't calculated, but taken as 0.1 eV. The transitions between bands are smeared by 0.1 eV, and their lifetimes, which would smooth peaks and dips, are left out.", "A reflectance is a flat surface's at normal incidence, and the colour is that of its mirror reflection in daylight. They and ε are means over polarisations. The film is free-standing and has that mean ε, and the sunlight is AM1.5G. The sphere is far smaller than the wavelength, and a value for a range is a mean over photon energy.", "Local fields would change ε most for light polarised perpendicular to its layers.", "The lowest plasmon is taken as the first energy at which ε₁ rises through zero with an ε₂ under 2, or under 5 if that zero is sharp. The strongest peak of energy loss can lie far higher. Over 8 eV ε₁ often grazes zero, so the plasmon can be many eV wide, and another zero could have counted. Its energy hasn't been tested against measurement."], "structure": {"cell": {"a": 6.968, "c": 5.204}, "sites": [["Pd", "2c", "1/3", "2/3", 0], ["Rh", "1a", 0, 0, 0], ["Te", "6k", 0.3266, 0, 0.2599]], "relaxed_in": "r²SCAN+rVV10", "starting_structure": "a guess, made by putting other elements into another crystal's structure, and relaxing or resizing it with learned potentials"}, "values": {"unscreened_plasma_energy_of_free_electrons_eV": 4.61, "least_unscreened_plasma_energy_over_polarisations_eV": 4.0, "polarisation_of_plasmon_and_onset": "across c", "lowest_plasmon_eV": 18.51, "interband_onset_eV": null, "reflectance_percent": {"450 nm": 67, "550 nm": 64, "633 nm": 65, "650 nm": 65}, "permittivity_at_633_nm": {"ε1": -9.1, "ε2": 24}, "interband_ε2": {"0.5 eV": 75, "0.75 eV": 50, "1 eV": 40, "1.25 eV": 37, "1.5 eV": 31, "2 eV": 23, "3 eV": 10, "5 eV": 3.9}, "plasmonic_quality_−ε1/ε2_at_633_nm": 0.38, "colour_CIELAB": {"L*": 84, "a*": 0, "b*": -1, "C*": 1}, "sunlight_absorbed_by_an_opaque_piece_percent": 33, "daylight_through_a_10_nm_film_percent": 19, "width_of_hyperbolic_range_eV": 0.0, "absorption_of_a_small_sphere_in_water_um2_per_um3": {"400 to 700 nm": 15, "700 to 1350 nm": 4.0}, "mean_interband_ε2_from_800_to_2500_nm": 44}, "ground_state": {"method": "r²SCAN+rVV10", "program": "dft", "energy_above_hull_meV_per_atom": 0, "magnetic_order": "none"}, "notes_on_the_results": {"notes": ["The free electrons' plasma energy is 4.61 eV (4.9 across c and 4.0 along c). The plasmon is given for light polarised across c, where the crystal conducts best. That polarisation's ε₁ first rises through zero at 4.84 eV, but with an ε₂ of 3.1 that is too damped to count as a plasmon. With such a loss a zero counts only if its width is under a fifth of its energy, and this one's width is 1.27 eV. The lowest zero that is sharp, or has little loss, is the plasmon at 18.51 eV.", "Up to 8 eV, the mean ε₂ of the transitions between bands has a local peak of 5.5 at 6.9 eV. For light polarised across c, the ε₂ of the transitions between bands is already over 1 at 0.3 eV, the lowest energy that is looked at, so no onset is given. A clear window, in which it stays under 1 just above the plasmon, is looked for only where the plasmon lies under 5 eV.", "At 633 nm, depending on the polarisation, it reflects 67% across c and 61% along c, a contrast of 6 points.", "Between 0.5 and 5 eV, a small sphere of it in water absorbs with its most prominent peak at 4.48 eV, where its cross-section for each volume is 111 μm² per μm³ and ε is −2.0 + 3.3i for the polarisation that absorbs most. The sphere's plasmon needs ε₁ near −3.5 and a small ε₂.", "From 4.85 eV to 6.79 eV, ε₁ is negative for one polarisation and positive for another, and that is the widest of several such stretches. But to count as hyperbolic it has to be larger in size than ε₂ in both, and no such range is 0.05 eV wide. Within that stretch it comes nearest at 5.74 eV, where ε is 0.93 + 3.9i across c and −0.94 + 3.9i along c."]}, "run_times": {"this_property": ["r²SCAN+rVV10 single point with independent-particle optics (9 atoms, 324 k-points, 152 bands, k·p interpolation between the k-points): 2.1 min on 4 vCPUs (AMD EPYC)."]}}